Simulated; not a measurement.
{"formula": "Cu7Ag", "space_group": "Pmmm", "property": "phonon-limited electrical resistivity", "method": {"name": "Harmonic phonons and their coupling to the electrons by linear response in r²SCAN, without spin–orbit coupling, and then the Boltzmann equation, whose result our own script scales to the converged plasma energy", "program": "dft", "known_error": "In our tests it gave 0.35 to 1.6 times the measured resistivities of 37 compounds, and typically 0.85 times."}, "notes": ["Cu and Ag are ordered here on sites with like surroundings, over which a real sample may mix them at random. The resistivity is the ordered model's. Scattering by disorder is left out, and can far outweigh the phonons', so the disordered alloy's may be many times higher.", "The mesh of phonons stands for a supercell 13 Å wide. The electrons' smearing of 0.4 eV, with which the phonons were calculated, can hide a weak charge-density wave. For the sums over the Fermi surface, the phonons and their coupling were interpolated onto a much denser mesh.", "The resistivity that is given without an axis is the inverse of the conductivity's mean over directions, the mean free path is a mean too, and the plasma energy a root mean square.", "In our tests on 20 superconductors, λ in r²SCAN was typically 1.5 times the value inferred from experiment."], "values": {"resistivity_300K_microohm_cm": 2.1, "resistivity_by_axis_300K_microohm_cm": {"a": 2.1, "b": 1.9, "c": 2.2}, "resistivity_rise_300K_percent_per_K": 0.36, "resistivity_77K_microohm_cm": 0.32, "resistivity_of_8nm_wire_along_best_of_three_axes_300K_microohm_cm": 8.5, "current_weighted_mean_free_path_300K_nm": 37, "drude_lifetime_300K_fs": 32, "electronic_thermal_conductivity_by_wiedemann_franz_300K_W_per_m_K": 350, "plasma_energy_eV": 8.6, "plasma_energy_by_axis_eV": {"a": 8.6, "b": 8.9, "c": 8.3}, "root_mean_square_fermi_speed_1e6_m_per_s": 1.1, "states_of_both_spins_at_fermi_level_per_eV_per_atom": 0.28, "electron_phonon_coupling_lambda": 0.13, "transport_electron_phonon_coupling": 0.14, "phonon_energy_below_which_half_of_the_transport_coupling_lies_meV": 17, "phonon_energy_below_which_half_of_the_resistivity_at_77K_lies_meV": 16}, "structure": {"cell": {"a": 2.634, "b": 3.479, "c": 10.666}, "sites": [["Cu", "1a", 0, 0, 0], ["Cu", "2q", 0, 0, 0.238], ["Cu", "2t", 0.5, 0.5, 0.1186], ["Cu", "2t", 0.5, 0.5, 0.3541], ["Ag", "1c", 0, 0, 0.5]], "relaxed_in": "r²SCAN", "starting_structure": "a calculated one from the Open Quantum Materials Database"}, "ground_state": {"method": "r²SCAN", "program": "dft", "energy_above_hull_meV_per_atom": 50, "magnetic_order": "none"}, "notes_on_the_results": {"notes": ["The values aren't for the structure given, but for the one to which it relaxes again in r²SCAN, where its volume is the same and its cell's proportions change by 2%.", "In μΩ cm, the resistivity is 1207 times the transport coupling, λ_tr, over the square of the plasma energy in eV, times 0.96 for how fully 300 K excites the phonons, and times 0.97 for the rest: the current favours the states that scatter least, and the bands change within kT of the Fermi level. The rise with temperature and the value at 77 K are by Ziman's formula, which at 77 K lay 10 to 80% above the full Boltzmann equation in our tests.", "The wire is a square one along a, the best of three directions at right angles, whose walls scatter every electron diffusely. Wires in other directions may differ: in our two tests on cubic metals, they gave up to 7% more in NiAl, and about twice as much in ReO₃.", "The mean free path isn't scaled to the converged plasma energy, and its convergence with the mesh for the Fermi surface wasn't checked. With an eighth of the points on the mesh for the Fermi surface, the resistivity comes out 2% higher, and changes by up to 3% along single directions, and the wire's differs by 19%. The full mesh's density of states is within 3% of the converged one. The phonons' own mesh wasn't refined. At q = (0, 0, 0.5), q = (0, 0.5, 0), q = (0, 0.5, 0.5), q = (0.5, 0, 0), q = (0.5, 0, 0.5) and q = (0.5, 0.5, 0) in the reciprocal axes of the cell that is given, where a distortion would double the primitive cell, the phonons are merely interpolated, so an instability there could be missed."]}, "run_times": {"this_property": ["r²SCAN single point, 2 runs (8 atoms): 9 s (112 k-points) and 35 s (896 k-points) on 4 vCPUs (Intel Xeon).", "r²SCAN relaxation (8 atoms, 378 k-points, 6 steps): 23 s on 4 vCPUs (Intel Xeon 6975P-C).", "r²SCAN DFPT electron–phonon coupling with its ground state, Boltzmann resistivity and Eliashberg equations (8 atoms, 486 k-points, 18-point q-mesh, 9,216-point fine k- and q-mesh): 3.3 h on 60 vCPUs (Intel Xeon).", "Together these used 195 vCPU-hours."]}}